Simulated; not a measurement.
{"material": "amorphous Ge₂₆Si₅Se₆₉", "family": "selector and phase-change alloys", "design": {"base": "Se", "second": "Ge", "second_percent": 26, "third": "Si", "third_percent": 5, "fourth": null, "fourth_percent": 0}, "nominal_atomic_percent": {"Ge": 26.0, "Se": 69.0, "Si": 5.0}, "method": "One cell of this glass, which learned potentials quenched from the melt and DFT then relaxed. One cell's values scatter about the glass's. The melts were cooled under a load, which was chosen to bring six trial glasses near their measured densities. So fast a quench leaves more disorder than a real glass has, and the composition may really crystallise or unmix. VASP then calculated the cells in r²SCAN+rVV10 at one k-point, without spin. A cell counts as relaxed if no force is over 0.15 eV/Å. A learned potential proposes how the ions follow a strain or a field, and directions in which it slides are pinned. That can leave one cell's modulus a fifth too high. The moduli are Voigt's averages, an upper bound. Neighbours are counted within 0.4 Å of the sum of their covalent radii but not across four-membered rings, and their means are over the atoms. The mean bond length averages each kind of bond's median. The formation energy is from the elements' crystals and molecules, whose runs had their own cutoff and k-meshes, with no correction. The electrons' responses are plain r²SCAN's. The spectrum is of independent electrons on a finer mesh, with the empty bands raised by HSE06's shift. Tauc's line is fitted where α is 100,000 to 400,000 per cm. The index is at 1550 nm, from that spectrum alone. The index leaves out the defects' absorption, below the Tauc gap or under 0.25 eV in r²SCAN. A nearly gapless cell's index can be a fifth from the others'.", "check_against_measurements": {"summary": "Against measurements on chalcogenide films and glasses, this method's mean error, and its root-mean-square error in a change, were: density 3% low and 4% (32 cases, and 1 with no value); Young's modulus 14% low and 20% (32 cases); index 7% high and 11% (18 cases); dielectric constant κ 4% high and 24% (8 cases, and 2 with no value); Tauc gap 22% low and 29% (27 cases). Over amorphous materials of all sorts, they were 1% high and 2% for 50 bond lengths, and 1% high and 13% for 53 coordination numbers. Between like materials the Tauc gap did no better than predicting no change. There were too few cases to judge dielectric constant κ. No formation energy or thermal conductivity was compared.", "properties": {"density": {"bar": "met", "least_change_taken_as_resolved": "10%"}, "Young's modulus": {"bar": "missed, with an error in a change of 20%, against a bar of 13% and 44% for predicting no change", "least_change_taken_as_resolved": "22%"}, "refractive index": {"bar": "missed, with an error in a change of 11%, against a bar of 3.5% and 22% for predicting no change", "least_change_taken_as_resolved": "13%"}, "mean bond length": {"bar": "missed, with an error in a change of 2.7% among films, against a bar of 2% and 22% for predicting no change", "least_change_taken_as_resolved": "4%"}, "mean coordination number": {"bar": "missed, with an error in a change of 13% (15% among films), against a bar of 10% and 69% for predicting no change", "least_change_taken_as_resolved": "17%"}}, "failed": {"Tauc gap, between like materials": "an error in a change of 29%, against a bar of 9% and 24% for predicting no change"}}, "atoms_in_the_cell": {"Ge": 26, "Se": 69, "Si": 5}, "density_g_per_cm3": 4.092, "youngs_modulus_gpa": 18.494, "mean_coordination": 2.62, "mean_bond_length_angstrom": 2.365, "formation_energy_ev_per_atom": -0.218, "bulk_modulus_gpa": 11.775, "shear_modulus_gpa": 7.468, "failures": [], "structure_from_the_learned_potential": {"cubic_cell_side_angstrom": 14.497, "positions_angstrom": {"Ge": [[1.825, 10.413, 3.282], [1.888, 1.929, 14.12], [12.948, 8.447, 12.63], [13.146, 3.289, 0.403], [10.589, 2.389, 9.852], [8.585, 5.448, 9.284], [7.782, 13.518, 7.004], [12.879, 8.427, 8.895], [6.357, 8.378, 9.263], [5.469, 5.261, 7.604], [4.6, 0.461, 7.005], [5.314, 1.182, 13.916], [6.767, 6.335, 0.056], [4.951, 10.914, 1.646], [3.552, 10.487, 9.859], [9.948, 11.554, 5.856], [9.464, 8.352, 7.317], [0.591, 3.671, 11.42], [7.441, 3.719, 1.465], [3.846, 4.631, 12.981], [12.581, 10.144, 3.055], [1.402, 9.71, 7.027], [10.237, 14.138, 11.069], [0.738, 10.599, 10.797], [6.582, 12.104, 13.766], [13.022, 6.723, 1.638]], "Se": [[11.217, 13.007, 9.168], [2.31, 12.365, 10.692], [10.651, 9.081, 9.278], [7.819, 8.461, 0.361], [12.309, 13.254, 1.719], [10.65, 7.99, 12.626], [14.352, 7.709, 14.375], [6.348, 5.931, 5.516], [6.824, 3.893, 8.99], [14.046, 4.102, 9.319], [2.785, 8.309, 2.777], [3.421, 1.786, 8.607], [4.002, 5.976, 5.047], [3.544, 10.558, 7.462], [1.17, 7.341, 7.077], [3.519, 4.282, 6.693], [13.416, 10.8, 12.277], [5.269, 2.864, 12.255], [5.796, 13.337, 8.263], [9.448, 6.001, 7.092], [7.829, 12.143, 5.038], [7.909, 7.274, 10.647], [2.61, 4.049, 0.399], [0.364, 2.495, 6.161], [11.99, 1.211, 11.382], [10.032, 12.929, 13.111], [13.325, 7.307, 6.864], [1.454, 1.538, 11.806], [10.978, 10.134, 1.089], [11.747, 13.081, 5.606], [2.399, 5.205, 11.185], [11.387, 2.251, 7.596], [10.708, 6.331, 1.484], [2.684, 14.098, 5.906], [6.55, 1.529, 1.433], [10.305, 4.606, 10.663], [0.495, 10.927, 5.201], [2.2, 8.757, 10.755], [14.404, 1.336, 0.726], [13.263, 4.405, 12.813], [5.922, 5.418, 2.073], [13.658, 7.934, 3.512], [14.116, 10.579, 8.566], [10.902, 2.437, 0.321], [5.808, 10.341, 10.522], [4.656, 10.689, 13.799], [8.949, 3.651, 3.318], [13.836, 4.591, 2.249], [8.531, 11.188, 12.657], [10.547, 9.319, 5.405], [6.353, 14.085, 12.486], [9.38, 14.47, 2.68], [9.31, 11.961, 8.289], [3.317, 0.152, 0.186], [12.13, 1.815, 3.924], [0.028, 0.246, 8.79], [0.139, 13.036, 2.097], [7.298, 9.29, 7.269], [6.887, 12.269, 1.632], [6.049, 1.287, 5.288], [5.093, 8.851, 2.843], [3.388, 12.151, 2.959], [4.891, 6.767, 13.147], [13.725, 7.227, 10.723], [8.596, 1.091, 10.145], [4.465, 7.059, 8.815], [0.208, 10.726, 1.516], [8.259, 4.608, 13.919], [8.102, 1.302, 6.432]], "Si": [[13.626, 2.235, 8.081], [1.637, 1.012, 7.345], [10.118, 8.201, 0.362], [11.424, 14.162, 3.609], [10.349, 2.063, 2.5]]}}, "structure_relaxed_by_dft": {"cubic_cell_side_angstrom": 14.478, "positions_angstrom": {"Ge": [[1.874, 10.273, 3.282], [1.885, 1.933, 14.083], [12.91, 8.486, 12.493], [13.101, 3.234, 0.336], [10.611, 2.567, 9.945], [8.58, 5.532, 9.24], [7.689, 13.258, 7.291], [12.714, 8.377, 8.778], [6.327, 8.391, 9.145], [5.453, 5.269, 7.59], [4.468, 0.237, 6.795], [5.36, 1.203, 13.888], [6.783, 6.343, 0.004], [5.005, 10.92, 1.703], [3.523, 10.461, 9.79], [10.409, 11.464, 6.459], [9.431, 8.348, 7.078], [0.604, 3.682, 11.395], [7.519, 3.729, 1.422], [3.84, 4.651, 12.936], [12.619, 10.084, 3.038], [1.33, 9.5, 7.035], [10.245, 14.301, 11.219], [0.67, 10.617, 10.691], [6.622, 12.144, 13.797], [13.095, 6.722, 1.469]], "Se": [[10.752, 12.813, 9.447], [2.273, 12.363, 10.56], [10.506, 8.999, 9.147], [7.85, 8.47, 0.303], [12.374, 13.254, 1.709], [10.604, 8.074, 12.477], [14.387, 7.717, 14.166], [6.337, 5.925, 5.485], [6.835, 3.937, 9.011], [14.048, 4.126, 9.299], [2.93, 8.259, 2.582], [3.444, 1.687, 8.427], [3.971, 6.037, 5.068], [3.426, 10.494, 7.392], [1.065, 7.133, 7.189], [3.57, 4.197, 6.605], [13.35, 10.849, 12.184], [5.289, 2.893, 12.232], [5.421, 12.92, 7.998], [9.276, 5.973, 6.983], [8.3, 12.144, 5.328], [7.841, 7.329, 10.611], [2.547, 4.091, 0.351], [0.264, 2.533, 6.15], [12.056, 1.372, 11.419], [9.922, 13.26, 13.356], [13.223, 7.214, 6.797], [1.515, 1.556, 11.76], [11.084, 10.104, 0.989], [12.177, 13.043, 5.542], [2.42, 5.198, 11.108], [11.305, 2.269, 7.657], [10.794, 6.283, 1.257], [2.432, 14.07, 5.734], [6.724, 1.506, 1.355], [10.395, 4.843, 10.599], [0.458, 10.689, 5.171], [2.13, 8.769, 10.715], [14.354, 1.257, 0.618], [13.245, 4.425, 12.765], [5.939, 5.385, 2.007], [13.768, 7.869, 3.358], [14.011, 10.508, 8.461], [10.86, 2.356, 0.272], [5.764, 10.309, 10.497], [4.705, 10.692, 13.836], [8.997, 3.649, 3.287], [13.797, 4.569, 2.156], [8.699, 11.309, 12.879], [10.484, 9.22, 5.186], [6.288, 14.047, 12.422], [9.49, 14.433, 2.878], [8.484, 12.243, 9.316], [3.36, 0.227, 0.266], [12.238, 1.89, 3.84], [14.476, 0.297, 8.798], [0.225, 13.018, 2.007], [7.251, 9.303, 7.168], [6.864, 12.388, 1.686], [6.136, 1.102, 5.338], [5.195, 8.833, 2.863], [3.4, 12.064, 3.047], [4.883, 6.786, 13.104], [13.688, 7.255, 10.609], [8.606, 1.369, 10.409], [4.407, 7.057, 8.824], [0.269, 10.671, 1.518], [8.306, 4.638, 13.843], [7.746, 1.16, 7.045]], "Si": [[13.541, 2.257, 8.082], [1.558, 1.015, 7.269], [10.154, 8.207, 0.252], [11.618, 14.143, 3.698], [10.401, 2.033, 2.499]]}}, "run_times": ["melt and quench on a learned NEP in LAMMPS, and an anneal on PET-MAD-S 1.6, 6 runs (100 atoms): 707 to 730 s each on 4 vCPUs (Intel Xeon).", "r²SCAN+rVV10 relaxation in VASP, 6 runs (100 atoms): 490 to 1,233 s each on 16 vCPUs (AMD EPYC, Intel Xeon).", "r²SCAN response to a field in VASP, 4 runs (100 atoms): 1,312 to 2,384 s each on 16 vCPUs (AMD EPYC, Intel Xeon).", "r²SCAN+rVV10 force constants in VASP, 4 runs (100 atoms): 502 to 695 s each on 16 vCPUs (AMD EPYC, Intel Xeon).", "r²SCAN+rVV10 elastic constants in VASP, 6 runs (100 atoms): 730 to 1,146 s each on 16 vCPUs (AMD EPYC, Intel Xeon).", "HSE06 levels in VASP, 4 runs (100 atoms): 155 to 227 s each on 16 vCPUs (AMD EPYC, Intel Xeon).", "r²SCAN optical spectrum in VASP, 4 runs (100 atoms): 433 to 689 s each on 16 vCPUs (AMD EPYC, Intel Xeon)."]}